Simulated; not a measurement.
{"material": "amorphous Y₂O₃", "defect": "interstitial H", "method": "These results are calculated by density functional theory, in the hybrid HSE06 unless a key names another functional. The film is modelled by 6 periodic cells, with no surface, which were chosen from 12 for a low energy and a wide gap. First the learned potential PET-MAD-S 1.6 quenched them from the melt at about 600 K/ps, with springs to keep hot anions from pairing. r²SCAN then aged each by keeping whichever of over 100 local disturbances lowered it, and r²SCAN+rVV10 relaxed it to zero stress. Plain r²SCAN then relaxed its atoms once more. Each site is a random hollow of a cell. The film only relaxes about the defect, and isn't melted or annealed with it, so an impurity that was there during growth may be bonded otherwise. The search can move the defect by a bond or more, and to another place at each charge. Our plane-wave PAW DFT code relaxed each charge at fixed volume and spin, first in r²SCAN (500 eV) from distorted starts and from the neighbouring charges' structures, and then in HSE06 (450 eV) from the best of those, at the k-point (¼, ¼, ¼), with Γ too for the band edges. Spin–orbit coupling and zero-point motion are left out. Charged cells have Kumagai and Oba's correction, and vertical levels that of Gake et al., both in our own code, with the film's dielectric constants from perturbation theory in r²SCAN, at Γ in one to three of its cells.", "known_error": "In our tests, mostly on vacancies, H and main-group guests in oxides and nitrides, a site's thermodynamic level in HSE06 moved by 0.05 eV in VASP at the same structures (root mean square), by 0.2 in a cell four times as large, and by 0.2 with 60% more starts, which moved a mean of six sites by 0.1. Most hardly moved, and a few by 1 eV or more. Those starts moved HSE06's vertical levels by 0.4 eV, and formation energies in both HSE06 and r²SCAN by 0.2, apart from two sites in Si₃N₄. Where we compared them, HSE06's gaps of such cells lay from about 1.5 eV under measured ones (SiO₂ and AlN) to about 1 over (Nb₂O₅), so whether a level near an edge is in a real film's gap isn't settled.", "check_against_measurements": "In HSE06, eleven vertical levels in amorphous oxides were 0.9 eV from measured absorption, photoemission and detrapping energies (root mean square), which misses our bar of 0.6, though an absorption also has the attraction that these leave out. The error in a change was 1.2 eV, against 2.1 for predicting none. HSE06's thermodynamic levels in two silicate glasses failed against redox potentials in melts: under 80% of pairs were in order, and changes were worse than predicting none. A melt compensates each charge and these cells don't, and the errors follow the defect's charge, by about 1 eV for each unit.", "definitions": "A level is the Fermi level at which two relaxed charges are equal in energy, whatever barrier lies between them. A vertical level keeps the atoms of its first charge, and has no attraction between electron and hole. Each method's edges are its own highest filled and lowest empty levels of the same cell with nothing added. They can be tail states, and they and the film's own traps can lie on the miscoordinated atoms that a fast quench leaves. U is the level at which a charge gains an electron less that at which it loses one. It is given only at sites where every carrier is on or beside the defect, so its mean needn't be the difference of the mean levels. A carrier counts as spread if under about half of it lies in a sphere of 15 atoms' volume. So small a cell can't hold a shallow, hydrogen-like state. A state with no unpaired electron is spin-restricted. Each method has its own state of each charge, which is the lowest that it found, except that one with a spread carrier has to be 0.7 eV lower to count, and one with a carrier trapped elsewhere 0.5 eV. Charges that weren't tried can be lower, as the film itself can trap further carriers. A bond is any contact within 0.45 Å of the covalent radii's sum that no third atom bridges at over 80°. Formation energies have the Fermi level at the method's own valence edge, and exchange atoms with H₂ molecules. They leave out what the glass itself gained, where undoing the defect shows a gain.", "charges_tried": ["+1", "0", "−1"], "sites": 6, "levels": [{"charges": "+1/0", "above_valence_edge_in_hse06_ev": {"mean": 4.72, "standard_deviation": 0.37, "sites": 6}, "below_conduction_edge_in_hse06_ev": {"mean": 0.47, "standard_deviation": 0.26, "sites": 6}, "above_valence_edge_by_site_in_hse06_ev": [5.17, 4.7, 4.84, 5.04, 4.21, 4.39], "above_valence_edge_where_all_carriers_are_on_or_beside_the_defect_in_hse06_ev": {"mean": 4.73, "standard_deviation": 0.41, "sites": 5}, "above_valence_edge_in_r2scan_ev": {"mean": 3.9, "standard_deviation": 0.38, "sites": 6}, "notes_on_hse06": ["At 1 of the 6 sites the spin changes on the atoms beside the H, and hardly on the H itself.", "At 1 of the 6 sites a carrier lies mainly on the film's atoms beyond the defect's first neighbours at charge 0, in a trap that the film has anyway or that the defect made."]}, {"charges": "0/−1", "above_valence_edge_in_hse06_ev": {"mean": 2.22, "standard_deviation": 0.26, "sites": 6}, "below_conduction_edge_in_hse06_ev": {"mean": 2.98, "standard_deviation": 0.31, "sites": 6}, "above_valence_edge_by_site_in_hse06_ev": [1.82, 2.5, 2.49, 2.19, 2.1, 2.23], "above_valence_edge_where_all_carriers_are_on_or_beside_the_defect_in_hse06_ev": {"mean": 2.17, "standard_deviation": 0.24, "sites": 5}, "above_valence_edge_in_r2scan_ev": {"mean": 1.37, "standard_deviation": 0.27, "sites": 6}, "notes_on_hse06": ["At 1 of the 6 sites the spin changes on the atoms beside the H, and hardly on the H itself.", "At 1 of the 6 sites a carrier lies mainly on the film's atoms beyond the defect's first neighbours at charge 0, in a trap that the film has anyway or that the defect made."]}, {"charges": "+1/−1", "above_valence_edge_in_hse06_ev": {"mean": 3.47, "standard_deviation": 0.2, "sites": 6}, "below_conduction_edge_in_hse06_ev": {"mean": 1.72, "standard_deviation": 0.15, "sites": 6}, "above_valence_edge_by_site_in_hse06_ev": [3.49, 3.6, 3.66, 3.61, 3.15, 3.31], "above_valence_edge_in_r2scan_ev": {"mean": 2.64, "standard_deviation": 0.21, "sites": 6}}], "vertical_levels": [{"from_charge": "0", "to_charge": "+1", "above_valence_edge_in_hse06_ev": {"mean": 3.26, "standard_deviation": 0.35, "sites": 4}, "below_conduction_edge_in_hse06_ev": {"mean": 1.88, "standard_deviation": 0.26, "sites": 4}, "above_valence_edge_by_site_in_hse06_ev": [null, null, 3.59, 3.53, 2.95, 2.97], "notes_on_hse06": ["At 2 of the 6 sites there is no value, as a carrier lay away from the defect, the orbital nearest the gap wasn't the defect's, the changed state wasn't found on it, or a calculation failed. The mean leaves such sites out."]}, {"from_charge": "−1", "to_charge": "0", "above_valence_edge_in_hse06_ev": {"mean": 0.09, "standard_deviation": 0.08, "sites": 4}, "below_conduction_edge_in_hse06_ev": {"mean": 5.05, "standard_deviation": 0.12, "sites": 4}, "above_valence_edge_by_site_in_hse06_ev": [null, null, 0.07, 0.2, 0.02, 0.06], "notes_on_hse06": ["At 2 of the 6 sites there is no value, as a carrier lay away from the defect, the orbital nearest the gap wasn't the defect's, the changed state wasn't found on it, or a calculation failed. The mean leaves such sites out."]}], "u_by_charge_in_hse06_ev": {"0": {"mean": -2.56, "standard_deviation": 0.53, "sites": 5}}, "states_in_hse06": [{"charge": "+1", "sites_by_where_its_carriers_lie": {"on or beside the defect": 6}, "sites_where_it_is_the_lowest_of_the_charges_tried_somewhere_in_the_gap": 6, "sites_by_unpaired_electrons": {"0": 6}, "bonds_of_the_added_H": {"O": {"mean_number": 1.0, "mean_length_angstrom": 0.97}, "Y": {"mean_number": 0.5, "mean_length_angstrom": 2.53}}, "formation_energy_in_hse06_ev": {"mean": -3.22, "standard_deviation": 0.22, "sites": 6}, "formation_energy_in_r2scan_ev": {"mean": -2.39, "standard_deviation": 0.23, "sites": 6}}, {"charge": "0", "sites_by_where_its_carriers_lie": {"on or beside the defect": 5, "some trapped elsewhere in the film": 1}, "sites_where_it_is_the_lowest_of_the_charges_tried_somewhere_in_the_gap": 0, "sites_by_unpaired_electrons": {"1": 6}, "sites_by_element_with_most_spin": {"H": 4, "Y": 2}, "the_guests_spin_and_bonds_are_of": "the 5 of these sites with no carrier elsewhere", "spin_on_the_added_H_where_the_state_has_unpaired_electrons": {"mean": 0.29, "standard_deviation": 0.09, "sites": 5}, "bonds_of_the_added_H": {"O": {"mean_number": 1.0, "mean_length_angstrom": 0.99}, "Y": {"mean_number": 1.0, "mean_length_angstrom": 2.54}}, "formation_energy_in_hse06_ev": {"mean": 1.5, "standard_deviation": 0.32, "sites": 6}, "formation_energy_in_r2scan_ev": {"mean": 1.51, "standard_deviation": 0.27, "sites": 6}}, {"charge": "−1", "sites_where_it_is_the_lowest_of_the_charges_tried_somewhere_in_the_gap": 6, "sites_by_unpaired_electrons": {"0": 6}, "bonds_of_the_added_H": {"Y": {"mean_number": 3.3, "mean_length_angstrom": 2.34}}, "formation_energy_in_hse06_ev": {"mean": 3.73, "standard_deviation": 0.3, "sites": 6}, "formation_energy_in_r2scan_ev": {"mean": 2.89, "standard_deviation": 0.32, "sites": 6}}], "film": {"cells": 6, "atoms_in_a_cell": {"O": 63, "Y": 42}, "atoms_of_all_its_cells_by_number_of_bonds_in_r2scan": {"O": {"3": 35, "4": 296, "5": 45, "6": 2}, "Y": {"5": 39, "6": 160, "7": 53}}, "density_in_r2scan_rvv10_g_per_cm3": 5.09, "static_dielectric_constant_in_r2scan": 17.94, "electronic_dielectric_constant_in_r2scan": 3.91, "gap_in_hse06_ev": 5.2, "gap_in_r2scan_ev": 4.19, "cells_found_to_trap_one_hole_stably_with_nothing_added_in_hse06": "6 of 6", "level_of_that_hole_above_valence_edge_in_hse06_ev": {"mean": 0.88, "standard_deviation": 0.12, "sites": 6}, "cells_found_to_trap_one_electron_stably_with_nothing_added_in_hse06": "6 of 6", "level_of_that_electron_above_valence_edge_in_hse06_ev": {"mean": 4.74, "standard_deviation": 0.13, "sites": 6}}, "run_times": ["a batch of r²SCAN relaxations in our DFT code, 132 runs (105 to 106 atoms): 16 to 1,279 s each on 16 vCPUs (AMD EPYC).", "a batch of r²SCAN single points in our DFT code, 6 runs (105 atoms): 10 to 14 s each on 16 vCPUs (AMD EPYC).", "a batch of HSE06 relaxations in our DFT code, 33 runs (2 to 106 atoms): 13 to 1,584 s each on 16 vCPUs (AMD EPYC, Intel Xeon).", "a batch of HSE06 single points in our DFT code, 12 runs (105 to 106 atoms): 34 to 454 s each on 16 vCPUs (AMD EPYC)."]}